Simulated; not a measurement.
{"material": "amorphous Sr₀.₇Al₀.₃O₁.₁₅ on GaN", "family": "amorphous insulators on GaN and silicon carbide", "design": {"channel": "GaN", "host": "Sr", "guest": "Al", "share": 0.3, "nitrogen": 0}, "what": "one periodic stack of amorphous Sr₀.₇Al₀.₃O₁.₁₅ and GaN(0001), with two interfaces", "formula": "Al16Ga120Sr37H18N120O70", "method": "Quenched from the melt with the learned potential PET-MAD, and partly relaxed in r²SCAN with the channel's inner planes held. The barriers use this stack's line-up, HSE06 edges for the channel, and dielectric-dependent PBE0 edges for the vibrating glass. The channel is two mirrored halves, whose backs are capped with hydrogen and face each other across a gap.", "check_against_measurements": {"summary": "Barriers for holes were compared with 18 photoemission values from three groups, mostly of simple oxides on GaN. A change of insulator within one group's values was 0.63 eV off, against 1.03 eV for predicting no change, but among the metal oxides alone it was hardly better than predicting no change. Barriers for electrons failed the same check (1.6 eV off, no better than no change), and oxynitrides, the interface's own dipole and the other properties are unchecked.", "properties": {"barrier for holes": {"bar": "missed, with an error in a change of 0.63 eV, where 0.5 was allowed and predicting no change gives 1.03", "least_change_taken_as_resolved": "0.65 eV"}}, "failed": {"barrier for electrons": "an error in a change of 1.63 eV, against a bar of 0.50 and 1.60 for predicting no change"}}, "known_limit": "Against 12 measured cases on GaN and SiC, ten of this method's conduction edges were within about 0.8 eV, as often high as low. MgO's was about 3 eV too low, and that of an oxide of Al and Ti 1.5 eV too high. So a change in the barrier for electrons between insulators was no better than predicting none.", "caveats": ["By our own rule, a cell is partly crystallised if its cations' strongest Bragg peak is over half a perfect crystal's. Glassy ones have 0.15 to 0.4 of it, and some lie between.", "The hybrid's gaps of these glasses can miss those of real films by about 2 eV either way. Silica's is 9.9 eV against a measured 8.9 (Afanas'ev and Stesmans, 2000), and MgO's barriers on GaN are 2.3 eV for holes and 0.1 for electrons, against a measured 1.2 and 2.8 (Supardan and colleagues, 2019)."], "quench_ps": 13.8, "partly_crystallised": false, "strongest_bragg_peak_of_the_cations": 0.172, "barriers_ev": {"electrons": 1.263, "holes": 0.866}, "r2scan_gap_at_one_k_point_ev": 2.0, "largest_force_left_ev_angstrom": 0.145, "structure_from_learned_potential": {"lattice_angstrom": [[9.567, 5.524, 0.0], [-9.567, 5.524, 0.0], [0.0, 0.0, 51.501]], "sites_fractional": [["Ga", 0.999, 0.4987, 0.5471], ["Ga", 0.1667, 0.8359, 0.5433], ["Ga", 0.9993, 0.9991, 0.5414], ["Ga", 0.1633, 0.3275, 0.5433], ["Ga", 0.333, 0.668, 0.5451], ["Ga", 0.3369, 0.1659, 0.5453], ["Ga", 0.4984, 0.4994, 0.5463], ["Ga", 0.6674, 0.8325, 0.5469], ["Ga", 0.499, 0.9956, 0.5442], ["Ga", 0.6647, 0.328, 0.5463], ["Ga", 0.8313, 0.6664, 0.5438], ["Ga", 0.8309, 0.1653, 0.5437], ["N", 0.165, 0.6659, 0.533], ["N", 0.3356, 0.9994, 0.5318], ["N", 0.1703, 0.1638, 0.5315], ["N", 0.3301, 0.4988, 0.5331], ["N", 0.5009, 0.8313, 0.5324], ["N", 0.502, 0.3341, 0.5328], ["N", 0.6643, 0.6667, 0.5327], ["N", 0.8307, 0.9976, 0.5318], ["N", 0.6641, 0.164, 0.5324], ["N", 0.8306, 0.4965, 0.5337], ["N", 0.9979, 0.8317, 0.5309], ["N", 0.9988, 0.3337, 0.5321], ["Ga", 0.1663, 0.6659, 0.4948], ["Ga", 0.3339, 0.0003, 0.4942], ["Ga", 0.168, 0.1666, 0.4938], ["Ga", 0.3335, 0.5003, 0.4948], ["Ga", 0.5005, 0.833, 0.4946], ["Ga", 0.5007, 0.3339, 0.495], ["Ga", 0.666, 0.6669, 0.4948], ["Ga", 0.8318, 0.999, 0.4941], ["Ga", 0.6661, 0.1667, 0.4944], ["Ga", 0.833, 0.499, 0.4951], ["Ga", 0.9996, 0.8326, 0.4935], ["Ga", 0.9999, 0.334, 0.4944], ["N", 0.0, 0.5, 0.4819], ["N", 0.1667, 0.8333, 0.4819], ["N", 0.0, 0.0, 0.4819], ["N", 0.1667, 0.3333, 0.4819], ["N", 0.3333, 0.6667, 0.4819], ["N", 0.3333, 0.1667, 0.4819], ["N", 0.5, 0.5, 0.4819], ["N", 0.6667, 0.8333, 0.4819], ["N", 0.5, 0.0, 0.4819], ["N", 0.6667, 0.3333, 0.4819], ["N", 0.8333, 0.6667, 0.4819], ["N", 0.8333, 0.1667, 0.4819], ["Ga", 0.0, 0.5, 0.4439], ["Ga", 0.1667, 0.8333, 0.4439], ["Ga", 0.0, 0.0, 0.4439], ["Ga", 0.1667, 0.3333, 0.4439], ["Ga", 0.3333, 0.6667, 0.4439], ["Ga", 0.3333, 0.1667, 0.4439], ["Ga", 0.5, 0.5, 0.4439], ["Ga", 0.6667, 0.8333, 0.4439], ["Ga", 0.5, 0.0, 0.4439], ["Ga", 0.6667, 0.3333, 0.4439], ["Ga", 0.8333, 0.6667, 0.4439], ["Ga", 0.8333, 0.1667, 0.4439], ["N", 0.1667, 0.6667, 0.4315], ["N", 0.3333, 1.0, 0.4315], ["N", 0.1667, 0.1667, 0.4315], ["N", 0.3333, 0.5, 0.4315], ["N", 0.5, 0.8333, 0.4315], ["N", 0.5, 0.3333, 0.4315], ["N", 0.6667, 0.6667, 0.4315], ["N", 0.8333, 1.0, 0.4315], ["N", 0.6667, 0.1667, 0.4315], ["N", 0.8333, 0.5, 0.4315], ["N", 0.0, 0.8333, 0.4315], ["N", 1.0, 0.3333, 0.4315], ["Ga", 0.1667, 0.6667, 0.3935], ["Ga", 0.3333, 1.0, 0.3935], ["Ga", 0.1667, 0.1667, 0.3935], ["Ga", 0.3333, 0.5, 0.3935], ["Ga", 0.5, 0.8333, 0.3935], ["Ga", 0.5, 0.3333, 0.3935], ["Ga", 0.6667, 0.6667, 0.3935], ["Ga", 0.8333, 1.0, 0.3935], ["Ga", 0.6667, 0.1667, 0.3935], ["Ga", 0.8333, 0.5, 0.3935], ["Ga", 0.0, 0.8333, 0.3935], ["Ga", 1.0, 0.3333, 0.3935], ["N", 0.0, 0.5, 0.3811], ["N", 0.1667, 0.8333, 0.3811], ["N", 0.0, 0.0, 0.3811], ["N", 0.1667, 0.3333, 0.3811], ["N", 0.3333, 0.6667, 0.3811], ["N", 0.3333, 0.1667, 0.3811], ["N", 0.5, 0.5, 0.3811], ["N", 0.6667, 0.8333, 0.3811], ["N", 0.5, 0.0, 0.3811], ["N", 0.6667, 0.3333, 0.3811], ["N", 0.8333, 0.6667, 0.3811], ["N", 0.8333, 0.1667, 0.3811], ["Ga", 0.0, 0.5, 0.3431], ["Ga", 0.1667, 0.8333, 0.3431], ["Ga", 0.0, 0.0, 0.3431], ["Ga", 0.1667, 0.3333, 0.3431], ["Ga", 0.3333, 0.6667, 0.3431], ["Ga", 0.3333, 0.1667, 0.3431], ["Ga", 0.5, 0.5, 0.3431], ["Ga", 0.6667, 0.8333, 0.3431], ["Ga", 0.5, 0.0, 0.3431], ["Ga", 0.6667, 0.3333, 0.3431], ["Ga", 0.8333, 0.6667, 0.3431], ["Ga", 0.8333, 0.1667, 0.3431], ["N", 0.1667, 0.6667, 0.3306], ["N", 0.3333, 1.0, 0.3306], ["N", 0.1667, 0.1667, 0.3306], ["N", 0.3333, 0.5, 0.3306], ["N", 0.5, 0.8333, 0.3306], ["N", 0.5, 0.3333, 0.3306], ["N", 0.6667, 0.6667, 0.3306], ["N", 0.8333, 1.0, 0.3306], ["N", 0.6667, 0.1667, 0.3306], ["N", 0.8333, 0.5, 0.3306], ["N", 0.0, 0.8333, 0.3306], ["N", 1.0, 0.3333, 0.3306], ["H", 0.3333, 1.0, 0.3108], ["H", 0.1667, 0.1667, 0.3108], ["H", 0.3333, 0.5, 0.3108], ["H", 0.5, 0.8333, 0.3108], ["H", 0.6667, 0.6667, 0.3108], ["H", 0.6667, 0.1667, 0.3108], ["H", 0.8333, 0.5, 0.3108], ["H", 0.0, 0.8333, 0.3108], ["H", 1.0, 0.3333, 0.3108], ["Ga", 0.9959, 0.4995, 0.9955], ["Ga", 0.168, 0.8339, 0.998], ["Ga", 0.9995, 0.9979, 0.9969], ["Ga", 0.1722, 0.3399, 0.0008], ["Ga", 0.3337, 0.6727, 0.0061], ["Ga", 0.3313, 0.1659, 0.0063], ["Ga", 0.5017, 0.5, 0.0008], ["Ga", 0.6661, 0.8325, 0.0001], ["Ga", 0.5113, 0.0262, 0.0007], ["Ga", 0.6554, 0.3151, 0.0001], ["Ga", 0.8313, 0.6644, 0.9988], ["Ga", 0.8448, 0.1696, 0.9975], ["N", 0.1627, 0.6653, 0.0119], ["N", 0.3349, 0.001, 0.0132], ["N", 0.1647, 0.1662, 0.0128], ["N", 0.3385, 0.5067, 0.0131], ["N", 0.5007, 0.8453, 0.011], ["N", 0.4986, 0.3322, 0.0133], ["N", 0.666, 0.6664, 0.0134], ["N", 0.8349, 0.9992, 0.0114], ["N", 0.6839, 0.1691, 0.0144], ["N", 0.8239, 0.4922, 0.0107], ["N", 0.0008, 0.833, 0.0111], ["N", 0.0044, 0.3389, 0.0116], ["Ga", 0.1632, 0.6656, 0.0503], ["Ga", 0.333, 0.998, 0.0512], ["Ga", 0.1642, 0.1656, 0.0509], ["Ga", 0.3339, 0.4994, 0.0513], ["Ga", 0.5023, 0.8366, 0.0506], ["Ga", 0.5017, 0.3345, 0.0514], ["Ga", 0.6677, 0.667, 0.0505], ["Ga", 0.8342, 0.001, 0.0495], ["Ga", 0.6702, 0.1675, 0.0512], ["Ga", 0.8325, 0.4991, 0.0491], ["Ga", 0.9997, 0.8337, 0.0493], ["Ga", 0.9991, 0.3343, 0.0494], ["N", 0.0, 0.5, 0.0629], ["N", 0.1667, 0.8333, 0.0629], ["N", 0.0, 0.0, 0.0629], ["N", 0.1667, 0.3333, 0.0629], ["N", 0.3333, 0.6667, 0.0629], ["N", 0.3333, 0.1667, 0.0629], ["N", 0.5, 0.5, 0.0629], ["N", 0.6667, 0.8333, 0.0629], ["N", 0.5, 0.0, 0.0629], ["N", 0.6667, 0.3333, 0.0629], ["N", 0.8333, 0.6667, 0.0629], ["N", 0.8333, 0.1667, 0.0629], ["Ga", 0.0, 0.5, 0.1009], ["Ga", 0.1667, 0.8333, 0.1009], ["Ga", 0.0, 0.0, 0.1009], ["Ga", 0.1667, 0.3333, 0.1009], ["Ga", 0.3333, 0.6667, 0.1009], ["Ga", 0.3333, 0.1667, 0.1009], ["Ga", 0.5, 0.5, 0.1009], ["Ga", 0.6667, 0.8333, 0.1009], ["Ga", 0.5, 0.0, 0.1009], ["Ga", 0.6667, 0.3333, 0.1009], ["Ga", 0.8333, 0.6667, 0.1009], ["Ga", 0.8333, 0.1667, 0.1009], ["N", 0.1667, 0.6667, 0.1133], ["N", 0.3333, 1.0, 0.1133], ["N", 0.1667, 0.1667, 0.1133], ["N", 0.3333, 0.5, 0.1133], ["N", 0.5, 0.8333, 0.1133], ["N", 0.5, 0.3333, 0.1133], ["N", 0.6667, 0.6667, 0.1133], ["N", 0.8333, 1.0, 0.1133], ["N", 0.6667, 0.1667, 0.1133], ["N", 0.8333, 0.5, 0.1133], ["N", 0.0, 0.8333, 0.1133], ["N", 1.0, 0.3333, 0.1133], ["Ga", 0.1667, 0.6667, 0.1513], ["Ga", 0.3333, 1.0, 0.1513], ["Ga", 0.1667, 0.1667, 0.1513], ["Ga", 0.3333, 0.5, 0.1513], ["Ga", 0.5, 0.8333, 0.1513], ["Ga", 0.5, 0.3333, 0.1513], ["Ga", 0.6667, 0.6667, 0.1513], ["Ga", 0.8333, 1.0, 0.1513], ["Ga", 0.6667, 0.1667, 0.1513], ["Ga", 0.8333, 0.5, 0.1513], ["Ga", 0.0, 0.8333, 0.1513], ["Ga", 1.0, 0.3333, 0.1513], ["N", 0.0, 0.5, 0.1637], ["N", 0.1667, 0.8333, 0.1637], ["N", 0.0, 0.0, 0.1637], ["N", 0.1667, 0.3333, 0.1637], ["N", 0.3333, 0.6667, 0.1637], ["N", 0.3333, 0.1667, 0.1637], ["N", 0.5, 0.5, 0.1637], ["N", 0.6667, 0.8333, 0.1637], ["N", 0.5, 0.0, 0.1637], ["N", 0.6667, 0.3333, 0.1637], ["N", 0.8333, 0.6667, 0.1637], ["N", 0.8333, 0.1667, 0.1637], ["Ga", 0.0, 0.5, 0.2017], ["Ga", 0.1667, 0.8333, 0.2017], ["Ga", 0.0, 0.0, 0.2017], ["Ga", 0.1667, 0.3333, 0.2017], ["Ga", 0.3333, 0.6667, 0.2017], ["Ga", 0.3333, 0.1667, 0.2017], ["Ga", 0.5, 0.5, 0.2017], ["Ga", 0.6667, 0.8333, 0.2017], ["Ga", 0.5, 0.0, 0.2017], ["Ga", 0.6667, 0.3333, 0.2017], ["Ga", 0.8333, 0.6667, 0.2017], ["Ga", 0.8333, 0.1667, 0.2017], ["N", 0.1667, 0.6667, 0.2141], ["N", 0.3333, 1.0, 0.2141], ["N", 0.1667, 0.1667, 0.2141], ["N", 0.3333, 0.5, 0.2141], ["N", 0.5, 0.8333, 0.2141], ["N", 0.5, 0.3333, 0.2141], ["N", 0.6667, 0.6667, 0.2141], ["N", 0.8333, 1.0, 0.2141], ["N", 0.6667, 0.1667, 0.2141], ["N", 0.8333, 0.5, 0.2141], ["N", 0.0, 0.8333, 0.2141], ["N", 1.0, 0.3333, 0.2141], ["H", 0.3333, 1.0, 0.234], ["H", 0.1667, 0.1667, 0.234], ["H", 0.3333, 0.5, 0.234], ["H", 0.5, 0.8333, 0.234], ["H", 0.6667, 0.6667, 0.234], ["H", 0.6667, 0.1667, 0.234], ["H", 0.8333, 0.5, 0.234], ["H", 0.0, 0.8333, 0.234], ["H", 1.0, 0.3333, 0.234], ["Sr", 0.6735, 0.5062, 0.6033], ["O", 0.3097, 0.3399, 0.6435], ["O", 0.7446, 0.4312, 0.8253], ["Sr", 0.8522, 0.6859, 0.8261], ["Sr", 0.1599, 0.6939, 0.6062], ["O", 0.6527, 0.3861, 0.6961], ["O", 0.5083, 0.981, 0.8103], ["O", 0.8733, 0.1809, 0.9614], ["O", 0.4093, 0.3984, 0.7964], ["O", 0.4983, 0.4197, 0.887], ["Sr", 0.6619, 0.9057, 0.8318], ["Al", 0.9951, 0.8448, 0.5894], ["O", 0.3957, 0.7242, 0.7677], ["O", 0.7445, 0.5982, 0.7648], ["Sr", 0.1699, 0.0101, 0.874], ["O", 0.9487, 0.9373, 0.8459], ["Al", 0.7809, 0.4944, 0.6729], ["O", 0.99, 0.9964, 0.579], ["Sr", 0.4664, 0.2806, 0.6633], ["O", 0.7612, 0.2128, 0.8961], ["O", 0.0013, 0.5007, 0.5825], ["O", 0.5157, 0.6689, 0.7016], ["Sr", 0.7186, 0.2423, 0.7196], ["Al", 0.0375, 0.6441, 0.7055], ["O", 0.8879, 0.6452, 0.6934], ["Al", 0.663, 0.5699, 0.8954], ["O", 0.4967, 0.8183, 0.6292], ["Sr", 0.9269, 0.1124, 0.7568], ["O", 0.4304, 0.656, 0.8304], ["O", 0.5101, 0.49, 0.9655], ["Sr", 0.0084, 0.7512, 0.932], ["O", 0.3646, 0.1592, 0.5803], ["Al", 0.0406, 0.3635, 0.7152], ["O", 0.9089, 0.1894, 0.7097], ["Sr", 0.3526, 0.4053, 0.9281], ["Sr", 0.3952, 0.5741, 0.6618], ["O", 0.7607, 0.1938, 0.7646], ["O", 0.9735, 0.1484, 0.6231], ["O", 0.8656, 0.9459, 0.6695], ["Sr", 0.7134, 0.9209, 0.7035], ["O", 0.3898, 0.0977, 0.7632], ["O", 0.4927, 0.4988, 0.5812], ["O", 0.1403, 0.4341, 0.686], ["Al", 0.6499, 0.0376, 0.8886], ["O", 0.8202, 0.866, 0.7427], ["O", 0.5191, 0.0006, 0.7061], ["Sr", 0.6519, 0.3225, 0.8675], ["O", 0.2325, 0.8851, 0.9045], ["O", 0.7746, 0.5051, 0.9042], ["O", 0.1435, 0.2833, 0.5785], ["Sr", 0.3006, 0.0014, 0.7215], ["O", 0.7565, 0.9637, 0.88], ["Al", 0.9849, 0.1478, 0.5895], ["O", 0.2653, 0.893, 0.8414], ["O", 0.6286, 0.6562, 0.9208], ["Sr", 0.8676, 0.3241, 0.6119], ["O", 0.6572, 0.2958, 0.5833], ["Sr", 0.5575, 0.3128, 0.7917], ["Sr", 0.9871, 0.6016, 0.7646], ["Al", 0.0414, 0.2003, 0.9513], ["O", 0.5418, 0.0275, 0.8626], ["O", 0.6821, 0.5176, 0.6491], ["Sr", 0.345, 0.8023, 0.8797], ["O", 0.554, 0.1709, 0.9727], ["Sr", 0.0202, 0.8555, 0.668], ["Sr", 0.4116, 0.9412, 0.6614], ["Sr", 0.0568, 0.1932, 0.6671], ["O", 0.8466, 0.695, 0.5795], ["O", 0.0075, 0.0315, 0.9621], ["O", 0.8117, 0.6759, 0.9638], ["O", 0.9681, 0.4749, 0.7194], ["Al", 0.5009, 0.1423, 0.5942], ["O", 0.4374, 0.1867, 0.8338], ["Al", 0.0088, 0.1075, 0.8298], ["Sr", 0.2249, 0.1185, 0.6172], ["Sr", 0.8531, 0.3083, 0.8079], ["O", 0.1658, 0.5265, 0.6352], ["O", 0.731, 0.6877, 0.8677], ["O", 0.1494, 0.8577, 0.5783], ["Sr", 0.794, 0.3479, 0.9363], ["Sr", 0.6807, 0.6028, 0.72], ["Al", 0.8422, 0.7857, 0.7713], ["O", 0.1511, 0.2155, 0.8507], ["Al", 0.8431, 0.8655, 0.8749], ["O", 0.1473, 0.3803, 0.7411], ["O", 0.2008, 0.8548, 0.9641], ["Al", 0.0801, 0.5172, 0.6636], ["O", 0.0046, 0.8121, 0.7837], ["O", 0.4986, 0.9893, 0.5817], ["O", 0.4716, 0.1313, 0.6279], ["Sr", 0.5279, 0.9842, 0.7656], ["O", 0.0618, 0.1367, 0.7967], ["Sr", 0.1978, 0.3909, 0.7858], ["O", 0.1472, 0.6873, 0.6772], ["O", 0.1454, 0.7564, 0.7292], ["Al", 0.503, 0.8374, 0.5947], ["Al", 0.44, 0.0308, 0.8361], ["O", 0.8758, 0.1475, 0.8346], ["O", 0.6359, 0.7938, 0.9657], ["Sr", 0.7826, 0.8984, 0.6261], ["Sr", 0.2144, 0.0344, 0.7967], ["O", 0.0128, 0.8628, 0.6229], ["Sr", 0.316, 0.6471, 0.7264], ["O", 0.7585, 0.8122, 0.7985], ["O", 0.3473, 0.6943, 0.5814], ["O", 0.258, 0.0459, 0.6752], ["Sr", 0.2847, 0.7244, 0.8096], ["O", 0.6535, 0.8425, 0.5826], ["O", 0.949, 0.8968, 0.9015], ["O", 0.091, 0.2405, 0.919], ["O", 0.5412, 0.9298, 0.9128], ["O", 0.9787, 0.5149, 0.9614], ["Sr", 0.5324, 0.6372, 0.787], ["Sr", 0.2958, 0.4686, 0.6035], ["Sr", 0.3959, 0.9833, 0.9388], ["Sr", 0.3912, 0.4063, 0.8439], ["O", 0.8432, 0.1599, 0.5791], ["O", 0.897, 0.4409, 0.6592], ["Sr", 0.7772, 0.9365, 0.9307], ["Al", 0.6483, 0.6485, 0.954], ["O", 0.0703, 0.5106, 0.7974], ["Sr", 0.9752, 0.2233, 0.88], ["O", 0.191, 0.3363, 0.9661]]}, "structure_after_r2scan": {"lattice_angstrom": [[9.567, 5.524, 0.0], [-9.567, 5.524, 0.0], [0.0, 0.0, 51.501]], "sites_fractional": [["Ga", 0.9982, 0.4991, 0.5467], ["Ga", 0.1652, 0.8354, 0.5436], ["Ga", 0.9978, 0.9982, 0.5413], ["Ga", 0.1612, 0.3264, 0.5434], ["Ga", 0.3309, 0.6675, 0.5448], ["Ga", 0.3352, 0.1656, 0.5453], ["Ga", 0.4966, 0.4988, 0.5464], ["Ga", 0.6652, 0.8322, 0.5471], ["Ga", 0.4973, 0.9956, 0.5443], ["Ga", 0.6635, 0.3279, 0.5463], ["Ga", 0.8292, 0.6652, 0.5438], ["Ga", 0.8294, 0.1652, 0.5437], ["N", 0.1639, 0.6664, 0.5327], ["N", 0.3339, 0.999, 0.5319], ["N", 0.1686, 0.1632, 0.5315], ["N", 0.3282, 0.4979, 0.5332], ["N", 0.4996, 0.8316, 0.5324], ["N", 0.5008, 0.3338, 0.5329], ["N", 0.6626, 0.6666, 0.5328], ["N", 0.8292, 0.997, 0.5319], ["N", 0.6625, 0.1637, 0.5324], ["N", 0.8292, 0.4961, 0.5335], ["N", 0.9964, 0.8309, 0.531], ["N", 0.9975, 0.3333, 0.532], ["Ga", 0.1661, 0.6661, 0.4948], ["Ga", 0.3337, 0.0002, 0.4943], ["Ga", 0.168, 0.1667, 0.4939], ["Ga", 0.3332, 0.5001, 0.4949], ["Ga", 0.5005, 0.8333, 0.4946], ["Ga", 0.5006, 0.3339, 0.495], ["Ga", 0.6657, 0.667, 0.495], ["Ga", 0.8315, 0.9989, 0.4942], ["Ga", 0.6659, 0.1667, 0.4944], ["Ga", 0.8327, 0.4989, 0.4951], ["Ga", 0.9995, 0.8325, 0.4936], ["Ga", 0.9998, 0.3341, 0.4945], ["N", 0.0, 0.5, 0.4819], ["N", 0.1667, 0.8333, 0.4819], ["N", 0.0, 0.0, 0.4819], ["N", 0.1667, 0.3333, 0.4819], ["N", 0.3333, 0.6667, 0.4819], ["N", 0.3333, 0.1667, 0.4819], ["N", 0.5, 0.5, 0.4819], ["N", 0.6667, 0.8333, 0.4819], ["N", 0.5, 0.0, 0.4819], ["N", 0.6667, 0.3333, 0.4819], ["N", 0.8333, 0.6667, 0.4819], ["N", 0.8333, 0.1667, 0.4819], ["Ga", 0.0, 0.5, 0.4439], ["Ga", 0.1667, 0.8333, 0.4439], ["Ga", 0.0, 0.0, 0.4439], ["Ga", 0.1667, 0.3333, 0.4439], ["Ga", 0.3333, 0.6667, 0.4439], ["Ga", 0.3333, 0.1667, 0.4439], ["Ga", 0.5, 0.5, 0.4439], ["Ga", 0.6667, 0.8333, 0.4439], ["Ga", 0.5, 0.0, 0.4439], ["Ga", 0.6667, 0.3333, 0.4439], ["Ga", 0.8333, 0.6667, 0.4439], ["Ga", 0.8333, 0.1667, 0.4439], ["N", 0.1667, 0.6667, 0.4315], ["N", 0.3333, 1.0, 0.4315], ["N", 0.1667, 0.1667, 0.4315], ["N", 0.3333, 0.5, 0.4315], ["N", 0.5, 0.8333, 0.4315], ["N", 0.5, 0.3333, 0.4315], ["N", 0.6667, 0.6667, 0.4315], ["N", 0.8333, 1.0, 0.4315], ["N", 0.6667, 0.1667, 0.4315], ["N", 0.8333, 0.5, 0.4315], ["N", 0.0, 0.8333, 0.4315], ["N", 1.0, 0.3333, 0.4315], ["Ga", 0.1667, 0.6667, 0.3935], ["Ga", 0.3333, 1.0, 0.3935], ["Ga", 0.1667, 0.1667, 0.3935], ["Ga", 0.3333, 0.5, 0.3935], ["Ga", 0.5, 0.8333, 0.3935], ["Ga", 0.5, 0.3333, 0.3935], ["Ga", 0.6667, 0.6667, 0.3935], ["Ga", 0.8333, 1.0, 0.3935], ["Ga", 0.6667, 0.1667, 0.3935], ["Ga", 0.8333, 0.5, 0.3935], ["Ga", 0.0, 0.8333, 0.3935], ["Ga", 1.0, 0.3333, 0.3935], ["N", 0.0, 0.5, 0.3811], ["N", 0.1667, 0.8333, 0.3811], ["N", 0.0, 0.0, 0.3811], ["N", 0.1667, 0.3333, 0.3811], ["N", 0.3333, 0.6667, 0.3811], ["N", 0.3333, 0.1667, 0.3811], ["N", 0.5, 0.5, 0.3811], ["N", 0.6667, 0.8333, 0.3811], ["N", 0.5, 0.0, 0.3811], ["N", 0.6667, 0.3333, 0.3811], ["N", 0.8333, 0.6667, 0.3811], ["N", 0.8333, 0.1667, 0.3811], ["Ga", 0.0, 0.5, 0.3431], ["Ga", 0.1667, 0.8333, 0.3431], ["Ga", 0.0, 0.0, 0.3431], ["Ga", 0.1667, 0.3333, 0.3431], ["Ga", 0.3333, 0.6667, 0.3431], ["Ga", 0.3333, 0.1667, 0.3431], ["Ga", 0.5, 0.5, 0.3431], ["Ga", 0.6667, 0.8333, 0.3431], ["Ga", 0.5, 0.0, 0.3431], ["Ga", 0.6667, 0.3333, 0.3431], ["Ga", 0.8333, 0.6667, 0.3431], ["Ga", 0.8333, 0.1667, 0.3431], ["N", 0.1667, 0.6667, 0.3306], ["N", 0.3333, 1.0, 0.3306], ["N", 0.1667, 0.1667, 0.3306], ["N", 0.3333, 0.5, 0.3306], ["N", 0.5, 0.8333, 0.3306], ["N", 0.5, 0.3333, 0.3306], ["N", 0.6667, 0.6667, 0.3306], ["N", 0.8333, 1.0, 0.3306], ["N", 0.6667, 0.1667, 0.3306], ["N", 0.8333, 0.5, 0.3306], ["N", 0.0, 0.8333, 0.3306], ["N", 1.0, 0.3333, 0.3306], ["H", 0.3333, 1.0, 0.3108], ["H", 0.1667, 0.1667, 0.3108], ["H", 0.3333, 0.5, 0.3108], ["H", 0.5, 0.8333, 0.3108], ["H", 0.6667, 0.6667, 0.3108], ["H", 0.6667, 0.1667, 0.3108], ["H", 0.8333, 0.5, 0.3108], ["H", 0.0, 0.8333, 0.3108], ["H", 1.0, 0.3333, 0.3108], ["Ga", 0.9983, 0.4982, 0.9958], ["Ga", 0.1701, 0.8369, 0.9978], ["Ga", 0.0009, 0.0008, 0.9972], ["Ga", 0.1716, 0.3385, 0.0008], ["Ga", 0.3344, 0.6729, 0.0058], ["Ga", 0.3348, 0.1667, 0.0054], ["Ga", 0.5014, 0.5005, 0.0002], ["Ga", 0.6671, 0.8325, 0.0005], ["Ga", 0.5096, 0.0256, 0.0008], ["Ga", 0.6559, 0.3172, 0.0004], ["Ga", 0.8318, 0.6638, 0.9986], ["Ga", 0.8436, 0.1699, 0.9977], ["N", 0.1644, 0.6679, 0.0117], ["N", 0.3357, 0.0015, 0.0138], ["N", 0.1671, 0.1661, 0.0127], ["N", 0.3383, 0.5066, 0.0129], ["N", 0.5016, 0.8455, 0.0111], ["N", 0.4995, 0.3347, 0.0135], ["N", 0.6667, 0.6658, 0.0133], ["N", 0.8356, 1.0, 0.0116], ["N", 0.6828, 0.1693, 0.0143], ["N", 0.8261, 0.493, 0.0106], ["N", 0.0008, 0.8337, 0.0108], ["N", 0.0044, 0.337, 0.0121], ["Ga", 0.1635, 0.6662, 0.0501], ["Ga", 0.333, 0.9985, 0.0513], ["Ga", 0.1647, 0.1655, 0.0507], ["Ga", 0.3339, 0.4994, 0.051], ["Ga", 0.5022, 0.8368, 0.0505], ["Ga", 0.5014, 0.3348, 0.0513], ["Ga", 0.6677, 0.6666, 0.0504], ["Ga", 0.8345, 0.0012, 0.0495], ["Ga", 0.6701, 0.1674, 0.0511], ["Ga", 0.8325, 0.4992, 0.049], ["Ga", 0.9995, 0.8336, 0.0491], ["Ga", 0.9992, 0.3339, 0.0495], ["N", 0.0, 0.5, 0.0629], ["N", 0.1667, 0.8333, 0.0629], ["N", 0.0, 0.0, 0.0629], ["N", 0.1667, 0.3333, 0.0629], ["N", 0.3333, 0.6667, 0.0629], ["N", 0.3333, 0.1667, 0.0629], ["N", 0.5, 0.5, 0.0629], ["N", 0.6667, 0.8333, 0.0629], ["N", 0.5, 0.0, 0.0629], ["N", 0.6667, 0.3333, 0.0629], ["N", 0.8333, 0.6667, 0.0629], ["N", 0.8333, 0.1667, 0.0629], ["Ga", 0.0, 0.5, 0.1009], ["Ga", 0.1667, 0.8333, 0.1009], ["Ga", 0.0, 0.0, 0.1009], ["Ga", 0.1667, 0.3333, 0.1009], ["Ga", 0.3333, 0.6667, 0.1009], ["Ga", 0.3333, 0.1667, 0.1009], ["Ga", 0.5, 0.5, 0.1009], ["Ga", 0.6667, 0.8333, 0.1009], ["Ga", 0.5, 0.0, 0.1009], ["Ga", 0.6667, 0.3333, 0.1009], ["Ga", 0.8333, 0.6667, 0.1009], ["Ga", 0.8333, 0.1667, 0.1009], ["N", 0.1667, 0.6667, 0.1133], ["N", 0.3333, 1.0, 0.1133], ["N", 0.1667, 0.1667, 0.1133], ["N", 0.3333, 0.5, 0.1133], ["N", 0.5, 0.8333, 0.1133], ["N", 0.5, 0.3333, 0.1133], ["N", 0.6667, 0.6667, 0.1133], ["N", 0.8333, 1.0, 0.1133], ["N", 0.6667, 0.1667, 0.1133], ["N", 0.8333, 0.5, 0.1133], ["N", 0.0, 0.8333, 0.1133], ["N", 1.0, 0.3333, 0.1133], ["Ga", 0.1667, 0.6667, 0.1513], ["Ga", 0.3333, 1.0, 0.1513], ["Ga", 0.1667, 0.1667, 0.1513], ["Ga", 0.3333, 0.5, 0.1513], ["Ga", 0.5, 0.8333, 0.1513], ["Ga", 0.5, 0.3333, 0.1513], ["Ga", 0.6667, 0.6667, 0.1513], ["Ga", 0.8333, 1.0, 0.1513], ["Ga", 0.6667, 0.1667, 0.1513], ["Ga", 0.8333, 0.5, 0.1513], ["Ga", 0.0, 0.8333, 0.1513], ["Ga", 1.0, 0.3333, 0.1513], ["N", 0.0, 0.5, 0.1637], ["N", 0.1667, 0.8333, 0.1637], ["N", 0.0, 0.0, 0.1637], ["N", 0.1667, 0.3333, 0.1637], ["N", 0.3333, 0.6667, 0.1637], ["N", 0.3333, 0.1667, 0.1637], ["N", 0.5, 0.5, 0.1637], ["N", 0.6667, 0.8333, 0.1637], ["N", 0.5, 0.0, 0.1637], ["N", 0.6667, 0.3333, 0.1637], ["N", 0.8333, 0.6667, 0.1637], ["N", 0.8333, 0.1667, 0.1637], ["Ga", 0.0, 0.5, 0.2017], ["Ga", 0.1667, 0.8333, 0.2017], ["Ga", 0.0, 0.0, 0.2017], ["Ga", 0.1667, 0.3333, 0.2017], ["Ga", 0.3333, 0.6667, 0.2017], ["Ga", 0.3333, 0.1667, 0.2017], ["Ga", 0.5, 0.5, 0.2017], ["Ga", 0.6667, 0.8333, 0.2017], ["Ga", 0.5, 0.0, 0.2017], ["Ga", 0.6667, 0.3333, 0.2017], ["Ga", 0.8333, 0.6667, 0.2017], ["Ga", 0.8333, 0.1667, 0.2017], ["N", 0.1667, 0.6667, 0.2141], ["N", 0.3333, 1.0, 0.2141], ["N", 0.1667, 0.1667, 0.2141], ["N", 0.3333, 0.5, 0.2141], ["N", 0.5, 0.8333, 0.2141], ["N", 0.5, 0.3333, 0.2141], ["N", 0.6667, 0.6667, 0.2141], ["N", 0.8333, 1.0, 0.2141], ["N", 0.6667, 0.1667, 0.2141], ["N", 0.8333, 0.5, 0.2141], ["N", 0.0, 0.8333, 0.2141], ["N", 1.0, 0.3333, 0.2141], ["H", 0.3333, 1.0, 0.234], ["H", 0.1667, 0.1667, 0.234], ["H", 0.3333, 0.5, 0.234], ["H", 0.5, 0.8333, 0.234], ["H", 0.6667, 0.6667, 0.234], ["H", 0.6667, 0.1667, 0.234], ["H", 0.8333, 0.5, 0.234], ["H", 0.0, 0.8333, 0.234], ["H", 1.0, 0.3333, 0.234], ["Sr", 0.6682, 0.5044, 0.6042], ["O", 0.2984, 0.341, 0.6435], ["O", 0.7066, 0.4283, 0.8259], ["Sr", 0.8296, 0.6875, 0.8262], ["Sr", 0.1586, 0.6943, 0.607], ["O", 0.6366, 0.3904, 0.696], ["O", 0.4674, 0.9738, 0.8113], ["O", 0.8638, 0.173, 0.9616], ["O", 0.3746, 0.389, 0.7962], ["O", 0.4751, 0.4293, 0.887], ["Sr", 0.6268, 0.8989, 0.8312], ["Al", 0.9899, 0.8412, 0.5895], ["O", 0.3669, 0.721, 0.7683], ["O", 0.7213, 0.5992, 0.7639], ["Sr", 0.1558, 0.039, 0.8705], ["O", 0.9198, 0.9465, 0.8455], ["Al", 0.7651, 0.4989, 0.673], ["O", 0.9868, 0.9935, 0.5787], ["Sr", 0.4554, 0.2832, 0.6631], ["O", 0.7296, 0.1977, 0.8985], ["O", 0.0024, 0.504, 0.582], ["O", 0.4944, 0.6727, 0.7015], ["Sr", 0.6992, 0.2461, 0.7204], ["Al", 0.0243, 0.6446, 0.7047], ["O", 0.8748, 0.6473, 0.6934], ["Al", 0.6464, 0.5718, 0.8946], ["O", 0.4764, 0.8112, 0.6289], ["Sr", 0.8946, 0.109, 0.7571], ["O", 0.4042, 0.6474, 0.8282], ["O", 0.5064, 0.4914, 0.9647], ["Sr", 0.0145, 0.8433, 0.9347], ["O", 0.3605, 0.1582, 0.5803], ["Al", 0.0213, 0.36, 0.7153], ["O", 0.8856, 0.1876, 0.7105], ["Sr", 0.3385, 0.4241, 0.9275], ["Sr", 0.3758, 0.5748, 0.6621], ["O", 0.7294, 0.1904, 0.7655], ["O", 0.969, 0.1401, 0.6229], ["O", 0.854, 0.9474, 0.6696], ["Sr", 0.6955, 0.9263, 0.7028], ["O", 0.3635, 0.0965, 0.7631], ["O", 0.4885, 0.497, 0.5813], ["O", 0.1189, 0.427, 0.6858], ["Al", 0.6098, 0.0284, 0.8886], ["O", 0.7907, 0.8652, 0.7426], ["O", 0.5053, 0.0099, 0.7051], ["Sr", 0.6184, 0.3141, 0.8677], ["O", 0.2187, 0.9405, 0.9056], ["O", 0.7455, 0.4921, 0.9018], ["O", 0.1388, 0.2813, 0.5786], ["Sr", 0.287, 0.007, 0.7207], ["O", 0.7045, 0.9457, 0.8785], ["Al", 0.9805, 0.1438, 0.5895], ["O", 0.2255, 0.8799, 0.8434], ["O", 0.629, 0.6668, 0.9207], ["Sr", 0.8722, 0.3282, 0.6117], ["O", 0.6545, 0.2965, 0.5832], ["Sr", 0.5239, 0.3047, 0.7923], ["Sr", 0.965, 0.6102, 0.7636], ["Al", 0.0333, 0.2007, 0.9507], ["O", 0.4997, 0.0269, 0.8642], ["O", 0.6686, 0.5309, 0.6499], ["Sr", 0.2942, 0.8103, 0.8842], ["O", 0.5454, 0.1757, 0.9739], ["Sr", 0.0077, 0.8554, 0.6681], ["Sr", 0.4009, 0.9448, 0.6612], ["Sr", 0.0498, 0.193, 0.6667], ["O", 0.841, 0.6917, 0.5795], ["O", 0.0083, 0.0322, 0.9617], ["O", 0.8103, 0.6684, 0.9633], ["O", 0.9562, 0.4777, 0.7194], ["Al", 0.498, 0.1439, 0.5943], ["O", 0.3874, 0.1728, 0.8346], ["Al", 0.9753, 0.1142, 0.8289], ["Sr", 0.2177, 0.1152, 0.6174], ["Sr", 0.8239, 0.3123, 0.8082], ["O", 0.1358, 0.5067, 0.6344], ["O", 0.7222, 0.6933, 0.8683], ["O", 0.1442, 0.8533, 0.5785], ["Sr", 0.8031, 0.3741, 0.9344], ["Sr", 0.6645, 0.6104, 0.719], ["Al", 0.8137, 0.7855, 0.7711], ["O", 0.1198, 0.2267, 0.8491], ["Al", 0.8158, 0.8727, 0.8744], ["O", 0.1289, 0.377, 0.741], ["O", 0.2077, 0.8808, 0.9644], ["Al", 0.058, 0.5089, 0.6632], ["O", 0.9784, 0.8169, 0.783], ["O", 0.4947, 0.9899, 0.5818], ["O", 0.4681, 0.1355, 0.6279], ["Sr", 0.4977, 0.9803, 0.7666], ["O", 0.0279, 0.1393, 0.7962], ["Sr", 0.1678, 0.3914, 0.7864], ["O", 0.1313, 0.6815, 0.6761], ["O", 0.132, 0.7622, 0.7278], ["Al", 0.4954, 0.8359, 0.5947], ["Al", 0.3975, 0.0206, 0.8372], ["O", 0.839, 0.1474, 0.8348], ["O", 0.6368, 0.7918, 0.9663], ["Sr", 0.776, 0.8908, 0.6263], ["Sr", 0.1842, 0.0413, 0.7956], ["O", 0.0054, 0.8599, 0.6228], ["Sr", 0.2918, 0.6407, 0.727], ["O", 0.7279, 0.8084, 0.7982], ["O", 0.3419, 0.6931, 0.5809], ["O", 0.245, 0.0486, 0.6735], ["Sr", 0.2545, 0.7197, 0.8105], ["O", 0.6464, 0.8407, 0.5828], ["O", 0.9282, 0.9455, 0.9006], ["O", 0.085, 0.2582, 0.9191], ["O", 0.5018, 0.9235, 0.9137], ["O", 0.9904, 0.5057, 0.9618], ["Sr", 0.5038, 0.6291, 0.7861], ["Sr", 0.2908, 0.4682, 0.6036], ["Sr", 0.3936, 0.0287, 0.9379], ["Sr", 0.3643, 0.4131, 0.8436], ["O", 0.8414, 0.1601, 0.579], ["O", 0.8757, 0.4405, 0.6587], ["Sr", 0.7302, 0.9399, 0.9304], ["Al", 0.6491, 0.6485, 0.9535], ["O", 0.0392, 0.5135, 0.7969], ["Sr", 0.9404, 0.1933, 0.8821], ["O", 0.1853, 0.3307, 0.9663]]}, "definitions": "The barrier for holes is the channel's valence edge less the insulator's, and that for electrons is the insulator's conduction edge less the channel's. By our own rule, the glass's valence edge passes over one filled level for every 20 anions, which in oxides usually puts it 0.2 to 0.7 eV under the highest, and with nitrogen can put it further. Its conduction edge passes over up to as many empty levels that are spread over fewer than ten atoms.", "run_times": ["r²SCAN and HSE06 on the channel's crystal (4 atoms): 11 s on 16 vCPUs (Intel Xeon).", "melt, quench and vibrations of the glass with PET-MAD, 6 runs (114 atoms): 2,126 to 2,203 s each on 4 vCPUs (AMD EPYC).", "r²SCAN relaxation of the glass in the DFT code, 6 runs (114 atoms): 162 to 556 s each on 16 vCPUs (AMD EPYC, Intel Xeon).", "levels of the glass in the DFT code, once with HSE06 and twice with dielectric-dependent PBE0, 6 runs (114 atoms): 250 to 429 s each on 16 vCPUs (AMD EPYC).", "melt and quench of the insulator on the channel with PET-MAD, 10 runs (291 atoms): 1,224 to 3,970 s each on 16 vCPUs (AMD EPYC).", "r²SCAN relaxation of the stack in the DFT code, 10 runs (381 atoms): 335 to 844 s each on 16 vCPUs (AMD EPYC, Intel Xeon)."]}